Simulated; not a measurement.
{"material": "amorphous Si₀.₉Ti₀.₁O₁.₇₁N₀.₁₉ on GaN", "family": "amorphous insulators on GaN and silicon carbide", "design": {"channel": "GaN", "host": "Si", "guest": "Ti", "share": 0.1, "nitrogen": 0.1}, "what": "one cell of amorphous Si₀.₉Ti₀.₁O₁.₇₁N₀.₁₉", "formula": "Ti4N8O68Si36", "method": "Quenched from the melt with the learned potential PET-MAD, which also gave the vibrations, and relaxed with its cell in r²SCAN (our DFT code). The gap with vibrations is from one snapshot, so its difference from the gap at rest is noisy. A gap is at Γ. It passes over one filled level for every 20 anions, and up to as many empty ones that are spread over fewer than ten atoms. The optical permittivity is from r²SCAN in VASP.", "check_against_measurements": {"summary": "Barriers for holes were compared with 18 photoemission values from three groups, mostly of simple oxides on GaN. A change of insulator within one group's values was 0.63 eV off, against 1.03 eV for predicting no change, but among the metal oxides alone it was hardly better than predicting no change. Barriers for electrons failed the same check (1.6 eV off, no better than no change), and oxynitrides, the interface's own dipole and the other properties are unchecked.", "properties": {"barrier for holes": {"bar": "missed, with an error in a change of 0.63 eV, where 0.5 was allowed and predicting no change gives 1.03", "least_change_taken_as_resolved": "0.65 eV"}}, "failed": {"barrier for electrons": "an error in a change of 1.63 eV, against a bar of 0.50 and 1.60 for predicting no change"}}, "known_limit": "Against 12 measured cases on GaN and SiC, ten of this method's conduction edges were within about 0.8 eV, as often high as low. MgO's was about 3 eV too low, and that of an oxide of Al and Ti 1.5 eV too high. So a change in the barrier for electrons between insulators was no better than predicting none.", "caveats": ["By our own rule, a cell is partly crystallised if its cations' strongest Bragg peak is over half a perfect crystal's. Glassy ones have 0.15 to 0.4 of it, and some lie between.", "The hybrid's gaps of these glasses can miss those of real films by about 2 eV either way. Silica's is 9.9 eV against a measured 8.9 (Afanas'ev and Stesmans, 2000), and MgO's barriers on GaN are 2.3 eV for holes and 0.1 for electrons, against a measured 1.2 and 2.8 (Supardan and colleagues, 2019)."], "quench_ps": 14.1, "partly_crystallised": false, "density_g_cm3": 2.256, "optical_permittivity_zz": 2.397, "gap_ev": {"r2scan": 4.098, "hse06": 5.321, "dielectric_dependent_pbe0": 7.734, "dielectric_dependent_pbe0_with_vibrations": 7.986}, "cations": {"Si": {"anions_around": 4.0, "median_bond_angstrom": 1.624}, "Ti": {"anions_around": 4.5, "median_bond_angstrom": 1.896}}, "largest_force_left_ev_angstrom": 0.027, "structure_from_learned_potential": {"lattice_angstrom": [[12.058, 0.0, 0.0], [0.0, 12.058, 0.0], [0.0, 0.0, 12.058]], "sites_fractional": [["N", 0.7121, 0.1911, 0.8178], ["O", 0.2672, 0.044, 0.7102], ["N", 0.6263, 0.2232, 0.3765], ["O", 0.963, 0.8144, 0.2288], ["O", 0.8558, 0.0658, 0.7127], ["O", 0.6434, 0.0293, 0.4197], ["O", 0.2847, 0.3925, 0.5543], ["Si", 0.967, 0.3777, 0.6927], ["O", 0.6422, 0.6908, 0.4318], ["O", 0.5286, 0.6259, 0.2126], ["O", 0.7587, 0.3135, 0.0245], ["N", 0.4314, 0.0881, 0.3275], ["O", 0.3481, 0.1897, 0.5236], ["O", 0.5336, 0.8094, 0.8372], ["Si", 0.3293, 0.4732, 0.069], ["O", 0.3068, 0.6057, 0.0865], ["Si", 0.3812, 0.3183, 0.4985], ["Si", 0.2989, 0.9399, 0.6292], ["O", 0.4104, 0.3178, 0.3645], ["O", 0.181, 0.8865, 0.5898], ["O", 0.8068, 0.5445, 0.0431], ["Si", 0.5623, 0.4529, 0.6266], ["Ti", 0.3032, 0.0957, 0.2296], ["Si", 0.7217, 0.4459, 0.0162], ["Si", 0.7044, 0.7507, 0.327], ["O", 0.8309, 0.4788, 0.2489], ["Si", 0.5019, 0.8761, 0.9511], ["O", 0.9503, 0.9629, 0.3443], ["O", 0.5877, 0.8006, 0.622], ["Si", 0.2677, 0.6847, 0.188], ["Si", 0.0948, 0.2554, 0.8582], ["Si", 0.0209, 0.9344, 0.999], ["O", 0.2168, 0.6196, 0.2965], ["O", 0.1577, 0.7512, 0.1436], ["O", 0.7623, 0.6756, 0.2264], ["O", 0.9276, 0.3376, 0.3789], ["Si", 0.5703, 0.0974, 0.3236], ["O", 0.0276, 0.3622, 0.8121], ["N", 0.5759, 0.9993, 0.9656], ["O", 0.689, 0.4297, 0.8846], ["Si", 0.7865, 0.1818, 0.7004], ["O", 0.8783, 0.2784, 0.6754], ["Si", 0.7967, 0.5238, 0.6019], ["N", 0.6081, 0.8325, 0.2623], ["O", 0.0132, 0.5295, 0.3399], ["Si", 0.6281, 0.6852, 0.5666], ["O", 0.0652, 0.3762, 0.6004], ["O", 0.0566, 0.3138, 0.1984], ["O", 0.9674, 0.8529, 0.5295], ["Si", 0.2757, 0.9747, 0.9914], ["Si", 0.8399, 0.5845, 0.1667], ["Si", 0.0258, 0.7406, 0.1306], ["Si", 0.0547, 0.9308, 0.5941], ["O", 0.0521, 0.7301, 0.3928], ["O", 0.6015, 0.0657, 0.1972], ["O", 0.3707, 0.7653, 0.2201], ["O", 0.6973, 0.4368, 0.6269], ["Si", 0.5456, 0.3396, 0.3888], ["O", 0.0024, 0.9981, 0.1196], ["O", 0.2173, 0.2472, 0.8001], ["Si", 0.9623, 0.0803, 0.4228], ["Si", 0.7071, 0.1415, 0.4649], ["O", 0.7939, 0.9463, 0.1664], ["O", 0.9685, 0.6226, 0.1443], ["O", 0.5427, 0.5846, 0.5981], ["O", 0.0353, 0.05, 0.5302], ["Si", 0.9494, 0.8181, 0.4001], ["Si", 0.3438, 0.0848, 0.4384], ["O", 0.292, 0.0907, 0.9258], ["O", 0.3719, 0.4315, 0.9492], ["O", 0.989, 0.8046, 0.0191], ["O", 0.9339, 0.9827, 0.9107], ["O", 0.5494, 0.9985, 0.7331], ["Ti", 0.4501, 0.3347, 0.857], ["O", 0.5852, 0.4397, 0.3093], ["Si", 0.1592, 0.4161, 0.5142], ["O", 0.8353, 0.512, 0.4722], ["Si", 0.9177, 0.9413, 0.2062], ["N", 0.5404, 0.8147, 0.0694], ["O", 0.1439, 0.3423, 0.4013], ["Ti", 0.5685, 0.1035, 0.8514], ["O", 0.365, 0.8881, 0.9446], ["O", 0.1483, 0.9406, 0.9634], ["O", 0.8396, 0.1244, 0.4412], ["O", 0.0322, 0.1453, 0.816], ["O", 0.2471, 0.215, 0.1572], ["Si", 0.8971, 0.4665, 0.3641], ["O", 0.4174, 0.4413, 0.1655], ["N", 0.5496, 0.2562, 0.9367], ["Si", 0.2976, 0.1377, 0.8001], ["O", 0.3588, 0.9785, 0.516], ["Si", 0.043, 0.2906, 0.3286], ["O", 0.2306, 0.0767, 0.3612], ["O", 0.421, 0.1883, 0.7861], ["O", 0.7029, 0.1723, 0.5945], ["O", 0.1027, 0.2575, 0.9913], ["O", 0.8189, 0.7975, 0.3869], ["Si", 0.5177, 0.8678, 0.7165], ["Si", 0.6835, 0.2916, 0.9097], ["Si", 0.1118, 0.61, 0.3802], ["Si", 0.1548, 0.2992, 0.108], ["O", 0.7498, 0.6485, 0.6168], ["Si", 0.5067, 0.7575, 0.192], ["O", 0.0277, 0.943, 0.7236], ["N", 0.5124, 0.3675, 0.5266], ["O", 0.6165, 0.4688, 0.0937], ["O", 0.2091, 0.4192, 0.0918], ["O", 0.1533, 0.5499, 0.4933], ["O", 0.9014, 0.4944, 0.6811], ["Ti", 0.6387, 0.9365, 0.1306], ["Si", 0.5366, 0.4943, 0.1962], ["O", 0.2917, 0.9899, 0.1238], ["O", 0.0297, 0.1584, 0.3411], ["Si", 0.9597, 0.0365, 0.7905], ["O", 0.5027, 0.4156, 0.741], ["O", 0.3847, 0.8567, 0.6866]]}, "structure_after_r2scan": {"lattice_angstrom": [[11.981, 0.03, -0.005], [0.03, 12.555, -0.108], [-0.005, -0.108, 11.757]], "sites_fractional": [["N", 0.7204, 0.18, 0.8391], ["O", 0.2748, 0.0418, 0.7076], ["N", 0.6278, 0.2337, 0.3768], ["O", 0.9772, 0.8346, 0.2517], ["O", 0.8545, 0.0694, 0.7038], ["O", 0.6476, 0.0498, 0.4302], ["O", 0.2811, 0.3836, 0.5579], ["Si", 0.9637, 0.3708, 0.6993], ["O", 0.6416, 0.6824, 0.4384], ["O", 0.5242, 0.627, 0.2121], ["O", 0.7545, 0.3184, 0.0459], ["N", 0.4408, 0.0986, 0.3214], ["O", 0.3682, 0.1966, 0.5294], ["O", 0.5283, 0.8142, 0.8416], ["Si", 0.325, 0.4729, 0.0626], ["O", 0.2994, 0.601, 0.0798], ["Si", 0.3849, 0.3219, 0.499], ["Si", 0.3095, 0.9466, 0.6188], ["O", 0.4097, 0.3202, 0.3603], ["O", 0.1915, 0.9027, 0.5677], ["O", 0.8143, 0.541, 0.0396], ["Si", 0.5691, 0.4542, 0.6287], ["Ti", 0.3061, 0.1083, 0.2301], ["Si", 0.7273, 0.4449, 0.0168], ["Si", 0.6978, 0.7439, 0.3315], ["O", 0.8252, 0.4907, 0.2502], ["Si", 0.4919, 0.8797, 0.9567], ["O", 0.8944, 0.0007, 0.3317], ["O", 0.5974, 0.7939, 0.6305], ["Si", 0.2648, 0.6767, 0.1877], ["Si", 0.0969, 0.2451, 0.8542], ["Si", 0.0113, 0.9365, 0.9977], ["O", 0.2199, 0.6092, 0.2966], ["O", 0.1552, 0.7464, 0.1507], ["O", 0.7467, 0.6749, 0.2207], ["O", 0.9195, 0.338, 0.3687], ["Si", 0.5806, 0.1083, 0.324], ["O", 0.0307, 0.3517, 0.8172], ["N", 0.5639, 0.9992, 0.9726], ["O", 0.7054, 0.4126, 0.8828], ["Si", 0.7843, 0.1817, 0.7114], ["O", 0.8715, 0.2782, 0.6879], ["Si", 0.8065, 0.5223, 0.6029], ["N", 0.6005, 0.8263, 0.2727], ["O", 0.0247, 0.5045, 0.3174], ["Si", 0.6338, 0.6789, 0.5775], ["O", 0.0588, 0.3648, 0.6008], ["O", 0.055, 0.3107, 0.1908], ["O", 0.9868, 0.8584, 0.4993], ["Si", 0.2677, 0.9797, 0.9941], ["Si", 0.8332, 0.5906, 0.166], ["Si", 0.0234, 0.7515, 0.1408], ["Si", 0.0626, 0.9411, 0.5717], ["O", 0.0365, 0.6924, 0.3916], ["O", 0.625, 0.0604, 0.2043], ["O", 0.3643, 0.7574, 0.223], ["O", 0.7043, 0.4395, 0.6139], ["Si", 0.5453, 0.3462, 0.3826], ["O", 0.9833, 0.0011, 0.1173], ["O", 0.2187, 0.2367, 0.7915], ["Si", 0.9458, 0.0937, 0.4147], ["Si", 0.7045, 0.1614, 0.4768], ["O", 0.7892, 0.9074, 0.1506], ["O", 0.9565, 0.6445, 0.1579], ["O", 0.5495, 0.5836, 0.6147], ["O", 0.0297, 0.0527, 0.5128], ["Si", 0.9508, 0.7899, 0.3912], ["Si", 0.3592, 0.0968, 0.4399], ["O", 0.2885, 0.0894, 0.9273], ["O", 0.3683, 0.4265, 0.9414], ["O", 0.985, 0.8126, 0.029], ["O", 0.9307, 0.9744, 0.8972], ["O", 0.5572, 0.9935, 0.7366], ["Ti", 0.4535, 0.3281, 0.8566], ["O", 0.5848, 0.4413, 0.3013], ["Si", 0.1547, 0.4029, 0.5153], ["O", 0.8584, 0.5169, 0.4741], ["Si", 0.9016, 0.9472, 0.2085], ["N", 0.53, 0.8176, 0.0751], ["O", 0.1404, 0.3314, 0.3997], ["Ti", 0.5703, 0.0971, 0.8578], ["O", 0.3551, 0.8923, 0.9474], ["O", 0.1404, 0.9452, 0.9659], ["O", 0.8396, 0.1563, 0.464], ["O", 0.0317, 0.1384, 0.8148], ["O", 0.2564, 0.2252, 0.1578], ["Si", 0.9023, 0.4639, 0.3571], ["O", 0.4165, 0.4479, 0.1602], ["N", 0.551, 0.2587, 0.944], ["Si", 0.3016, 0.1337, 0.7997], ["O", 0.3777, 0.9918, 0.5125], ["Si", 0.0369, 0.2881, 0.3228], ["O", 0.2404, 0.0943, 0.3679], ["O", 0.4267, 0.1809, 0.7913], ["O", 0.6892, 0.1855, 0.6112], ["O", 0.1118, 0.2477, 0.9892], ["O", 0.8181, 0.7843, 0.3877], ["Si", 0.5224, 0.868, 0.7174], ["Si", 0.6886, 0.2847, 0.9244], ["Si", 0.1122, 0.5858, 0.3744], ["Si", 0.1592, 0.2999, 0.1055], ["O", 0.7585, 0.6424, 0.6229], ["Si", 0.5005, 0.7543, 0.1961], ["O", 0.0295, 0.9483, 0.704], ["N", 0.5119, 0.3803, 0.5224], ["O", 0.6164, 0.4835, 0.0827], ["O", 0.2066, 0.4177, 0.0882], ["O", 0.147, 0.5308, 0.4924], ["O", 0.9039, 0.4868, 0.6907], ["Ti", 0.6347, 0.9263, 0.1423], ["Si", 0.5356, 0.5006, 0.1902], ["O", 0.2832, 0.9993, 0.1296], ["O", 0.022, 0.1622, 0.3327], ["Si", 0.9599, 0.0344, 0.7795], ["O", 0.516, 0.4072, 0.7442], ["O", 0.3914, 0.861, 0.6752]]}, "run_times": ["r²SCAN and HSE06 on the channel's crystal in our DFT code (4 atoms): 11 s on 16 vCPUs (Intel Xeon).", "melt, quench and vibrations of the glass with PET-MAD, 6 runs (116 atoms): 2,760 to 3,113 s each on 4 vCPUs (AMD EPYC).", "r²SCAN relaxation of the glass in our DFT code, 6 runs (116 atoms): 142 to 260 s each on 16 vCPUs (AMD EPYC).", "levels of the glass in our DFT code, once with HSE06 and twice with dielectric-dependent PBE0, 6 runs (116 atoms): 180 to 379 s each on 16 vCPUs (AMD EPYC, Intel Xeon).", "melt and quench of the insulator on the channel with PET-MAD, 10 runs (296 atoms): 544 to 1,704 s each on 16 vCPUs (AMD EPYC, Intel Xeon).", "r²SCAN relaxation of the stack in our DFT code, 10 runs (386 atoms): 368 to 1,121 s each on 16 vCPUs (AMD EPYC, Intel Xeon)."]}